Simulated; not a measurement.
{"formula": "Ru2Si3", "space_group": "Pbcn", "property": "relaxed structure and ground state", "method": {"name": "optB88-vdW", "program": "VASP 6.6.1", "in_general": "The crystal is relaxed with density functional theory in VASP, a plane-wave PAW code, using optB88-vdW, a nonlocal van der Waals functional, with spin. DFT starts from a learned potential's guess (PET-MAD or PET-OMat) where that lies near the starting structure, and from the starting structure too where the guess goes far. A few collinear magnetic orders are tried wherever a moment survives, and the relaxation keeps the starting symmetry unless such an order lowers it. All this is at 0 K, for perfectly ordered crystals, without zero-point energy, spin–orbit coupling or a Hubbard U. VASP gives the energies, forces and stresses, and our own optimiser moves the atoms and the cell, with the stress corrected for the finite cutoff."}, "values": {"volume_Å3_per_atom": 14.1, "density_g_per_cm3": 6.74, "formation_energy_eV_per_atom": -0.51, "band_gap_eV": 0.53, "least_direct_gap_eV": 0.53, "magnetic_order": "none"}, "structure": {"cell": {"a": 11.184, "b": 9.02, "c": 5.592}, "sites": [["Ru", "4c", 0, 0.0401, 0.25], ["Ru", "4c", 0, 0.5751, 0.25], ["Ru", "8d", 0.2455, 0.1874, 0.2387], ["Si", "8d", 0.0738, 0.2081, 0.9466], ["Si", "8d", 0.1312, 0.3946, 0.3982], ["Si", "8d", 0.1795, 0.0639, 0.5892]], "relaxed_in": "optB88-vdW", "starting_structure": "a calculated one from the Materials Project", "before_relaxation": {"space_group": "Pbcn", "cell": {"a": 11.091, "b": 8.951, "c": 5.543}, "sites": [["Ru", "4c", 0, 0.0399, 0.25], ["Ru", "4c", 0, 0.5762, 0.25], ["Ru", "8d", 0.2456, 0.1878, 0.2369], ["Si", "8d", 0.0741, 0.2056, 0.9418], ["Si", "8d", 0.1321, 0.3962, 0.3963], ["Si", "8d", 0.1797, 0.0628, 0.5868]]}}, "notes_on_the_results": {"notes": ["Relaxed Ru₂Si₃: space group Pbcn, 40 atoms in the primitive cell, 14.10 Å³ per atom, 6.74 g/cm³", "Neighbours: Ru1 has 8 Si at 2.39 to 2.77 Å and 4 Ru (2 at 2.89 and 2 at 3.05 Å). Ru2 has 6 Si (2 at 2.34, 2 at 2.39 and 2 at 2.47 Å) and 4 Ru (2 at 3.02 and 2 at 3.11 Å). Ru3 has 7 Si at 2.37 to 2.54 Å and 4 Ru (3 at 3.02 and 1 at 3.05 Å). Si1 has 5 Ru at 2.39 to 2.63 Å and 3 Si (1 at 2.66, 1 at 2.75 and 1 at 2.84 Å). Si2 has 4 Ru at 2.34 to 2.47 Å and 2 Si at 2.76 and 2.82 Å. Si3 has 5 Ru at 2.37 to 2.77 Å and 4 Si at 2.66 to 2.84 Å.", "Formation energy: −0.510 eV per atom, from hcp Ru (space group P6_3/mmc) and Si (space group Fd-3m).", "Magnetism: no moments survive from a start with parallel spins.", "Band gap (optB88-vdW): 0.53 eV, direct, at Γ."]}, "run_times": {"this_calculation": ["The learned potential PET-MAD, first guess at the structure, which DFT may not use (40 atoms): 13 s on 4 vCPUs (AMD EPYC).", "VASP, optB88-vdW single point, 3 runs (40 atoms): from 4.2 min (8 k-points, spin-polarised, light settings) to 6.2 min (64 k-points) on 32 vCPUs, summing to 16 min.", "The learned potential PET-OMat, finite-difference Hessian to precondition DFT's relaxation (40 atoms): 16 s on 4 vCPUs (AMD EPYC).", "VASP, optB88-vdW relaxation (40 atoms, 16 k-points, 4 steps): 11 min on 32 vCPUs (AMD EPYC).", "VASP, optB88-vdW single point with band energies (40 atoms, 54 k-points, bands at 73 k-points): 18 min on 32 vCPUs (AMD EPYC).", "Together these used 24 vCPU-hours."]}}